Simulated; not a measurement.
{"material": "amorphous P₀.₆Zr₀.₄O₂.₃ on monolayer WS₂", "family": "amorphous insulators on monolayer channels", "design": {"channel": "WS2", "host": "P", "guest": "Zr", "share": 0.4, "nitrogen": 0}, "what": "one cell of amorphous P₀.₆Zr₀.₄O₂.₃", "formula": "Zr12O69P18", "method": "Quenched from the melt with the learned potential PET-MAD, which also gave the vibrations, and relaxed with its cell in r²SCAN (our DFT code). The gap with vibrations is from one snapshot, so its difference from the gap at rest is noisy. A gap is at Γ. It passes over one filled level for every 20 anions, and up to as many empty ones that are spread over fewer than ten atoms. The optical permittivity is from r²SCAN in VASP.", "check_against_measurements": {"summary": "This method failed its check, against 20 barriers for holes by photoemission on MoS₂ and WS₂ of one or more layers. A change of insulator was 1.31 eV off (root mean square), where 0.5 was allowed and predicting no change gives 1.28. The values were 1.0 eV off, and the worst, one each of TiO₂ and ZnO, 2.5 eV. Three changes of channel on silica were 0.95 eV off, against 0.57. Six conduction edges by internal photoemission were from 0.4 eV too low to 1.4 eV too high. These figures are from before hydrogen was tethered to the anions in the melt. The channel's gap, which the barrier for electrons subtracts, is unchecked, as are the density, the permittivity and the bonds.", "properties": {}}, "caveats": ["By our own rule, a cell is partly crystallised if its cations' strongest Bragg peak is over half a perfect crystal's. Glassy ones have 0.15 to 0.4 of it, and some lie between.", "The hybrid's gaps of these glasses can miss those of real films by about 2 eV either way. Silica's is 9.9 eV against a measured 8.9 (Afanas'ev and Stesmans, 2000)."], "quench_ps": 14.1, "partly_crystallised": false, "density_g_cm3": 2.83, "optical_permittivity_zz": 2.586, "gap_ev": {"r2scan": 4.987, "hse06": 6.201, "dielectric_dependent_pbe0": 8.41, "dielectric_dependent_pbe0_with_vibrations": 8.0}, "cations": {"P": {"anions_around": 4.0, "median_bond_angstrom": 1.529}, "Zr": {"anions_around": 5.917, "median_bond_angstrom": 2.094}}, "largest_force_left_ev_angstrom": 0.014, "structure_from_learned_potential": {"lattice_angstrom": [[11.688, 0.0, 0.0], [0.0, 11.688, 0.0], [0.0, 0.0, 11.688]], "sites_fractional": [["O", 0.5594, 0.4368, 0.4735], ["P", 0.9272, 0.0454, 0.2674], ["P", 0.3264, 0.337, 0.3188], ["P", 0.6578, 0.351, 0.4618], ["O", 0.5453, 0.767, 0.2781], ["O", 0.8341, 0.3913, 0.7014], ["O", 0.8928, 0.9637, 0.3617], ["P", 0.8067, 0.7257, 0.6637], ["P", 0.2043, 0.9473, 0.8312], ["O", 0.8495, 0.6196, 0.5981], ["O", 0.4344, 0.8746, 0.6776], ["O", 0.768, 0.0333, 0.681], ["P", 0.5716, 0.6408, 0.7103], ["Zr", 0.9713, 0.0018, 0.0069], ["O", 0.9865, 0.1914, 0.9862], ["O", 0.6929, 0.8403, 0.4174], ["O", 0.8373, 0.834, 0.6013], ["O", 0.297, 0.2498, 0.6834], ["Zr", 0.4366, 0.541, 0.4902], ["O", 0.9889, 0.3702, 0.8522], ["Zr", 0.3978, 0.8145, 0.8416], ["P", 0.7501, 0.4962, 0.9987], ["O", 0.7291, 0.4414, 0.1159], ["O", 0.5919, 0.6469, 0.4461], ["O", 0.4823, 0.8252, 0.4741], ["O", 0.2056, 0.3421, 0.2616], ["O", 0.6419, 0.994, 0.8517], ["O", 0.2657, 0.5411, 0.0841], ["O", 0.6207, 0.5215, 0.721], ["P", 0.9822, 0.1952, 0.455], ["O", 0.8732, 0.5313, 0.9682], ["O", 0.0881, 0.6148, 0.2152], ["Zr", 0.6649, 0.3476, 0.7539], ["O", 0.8383, 0.7192, 0.7905], ["O", 0.558, 0.5545, 0.2328], ["O", 0.8261, 0.0885, 0.1954], ["O", 0.6686, 0.72, 0.6548], ["P", 0.3727, 0.5935, 0.0342], ["O", 0.9896, 0.2408, 0.689], ["O", 0.3872, 0.6355, 0.3393], ["O", 0.3848, 0.4332, 0.6248], ["O", 0.3529, 0.2197, 0.3641], ["Zr", 0.1502, 0.1706, 0.6761], ["O", 0.943, 0.8401, 0.0033], ["O", 0.1198, 0.3571, 0.0127], ["O", 0.3258, 0.9825, 0.8646], ["P", 0.9598, 0.3641, 0.7202], ["O", 0.5379, 0.7032, 0.8181], ["O", 0.9692, 0.3248, 0.4528], ["P", 0.4769, 0.6526, 0.2479], ["O", 0.6871, 0.6119, 0.9951], ["O", 0.7167, 0.1911, 0.8144], ["Zr", 0.1335, 0.4524, 0.1547], ["O", 0.4945, 0.3075, 0.7562], ["O", 0.9336, 0.5838, 0.3628], ["O", 0.6197, 0.2728, 0.364], ["O", 0.1466, 0.2236, 0.8469], ["O", 0.5031, 0.8813, 0.9629], ["O", 0.4206, 0.6829, 0.1297], ["P", 0.0611, 0.278, 0.9278], ["O", 0.3234, 0.4303, 0.4104], ["O", 0.014, 0.0017, 0.1801], ["O", 0.678, 0.074, 0.3914], ["O", 0.4631, 0.2378, 0.5592], ["O", 0.5977, 0.2448, 0.1201], ["Zr", 0.6445, 0.112, 0.2098], ["Zr", 0.9055, 0.4868, 0.5016], ["Zr", 0.4988, 0.1238, 0.4288], ["O", 0.1185, 0.9798, 0.9253], ["O", 0.8806, 0.6621, 0.1621], ["P", 0.6245, 0.9265, 0.97], ["O", 0.4966, 0.0675, 0.2715], ["O", 0.9875, 0.1554, 0.3243], ["P", 0.411, 0.3091, 0.6538], ["O", 0.8837, 0.132, 0.5099], ["P", 0.7502, 0.0656, 0.8034], ["O", 0.7122, 0.8329, 0.9767], ["P", 0.4666, 0.9272, 0.5649], ["O", 0.6392, 0.008, 0.0688], ["O", 0.3469, 0.6706, 0.935], ["P", 0.5885, 0.7692, 0.4099], ["O", 0.1623, 0.0076, 0.7205], ["O", 0.6765, 0.2949, 0.5779], ["O", 0.8487, 0.0339, 0.8824], ["O", 0.6979, 0.41, 0.9127], ["O", 0.579, 0.9945, 0.5632], ["O", 0.3798, 0.0073, 0.511], ["Zr", 0.5559, 0.403, 0.1323], ["O", 0.0981, 0.1625, 0.5083], ["O", 0.9628, 0.4576, 0.1924], ["O", 0.4667, 0.6431, 0.6318], ["Zr", 0.7716, 0.9874, 0.5033], ["Zr", 0.838, 0.711, 0.9754], ["P", 0.959, 0.5863, 0.2312], ["O", 0.2174, 0.8182, 0.8107], ["O", 0.0228, 0.4501, 0.6451], ["O", 0.4617, 0.5002, 0.0149], ["O", 0.4126, 0.3709, 0.2244], ["O", 0.763, 0.424, 0.4327]]}, "structure_after_r2scan": {"lattice_angstrom": [[12.064, 0.134, -0.185], [0.134, 11.739, 0.364], [-0.185, 0.364, 11.436]], "sites_fractional": [["O", 0.575, 0.4579, 0.5154], ["P", 0.9111, 0.0518, 0.265], ["P", 0.3308, 0.3382, 0.3154], ["P", 0.6556, 0.3707, 0.4683], ["O", 0.5216, 0.7781, 0.2636], ["O", 0.8355, 0.382, 0.6961], ["O", 0.8733, 0.9671, 0.3604], ["P", 0.8029, 0.7208, 0.653], ["P", 0.2165, 0.9431, 0.8373], ["O", 0.8462, 0.6175, 0.59], ["O", 0.4376, 0.8744, 0.6743], ["O", 0.7643, 0.027, 0.6823], ["P", 0.5788, 0.642, 0.7135], ["Zr", 0.9796, 0.982, 0.998], ["O", 0.0012, 0.1686, 0.9766], ["O", 0.6684, 0.868, 0.3898], ["O", 0.8252, 0.8315, 0.5842], ["O", 0.3076, 0.2505, 0.685], ["Zr", 0.4405, 0.5507, 0.4888], ["O", 0.9881, 0.3607, 0.8548], ["Zr", 0.4076, 0.8093, 0.842], ["P", 0.7495, 0.488, 0.9957], ["O", 0.7172, 0.4455, 0.1198], ["O", 0.5873, 0.6682, 0.4425], ["O", 0.4727, 0.842, 0.4632], ["O", 0.2058, 0.3579, 0.2777], ["O", 0.645, 0.9863, 0.8547], ["O", 0.2686, 0.528, 0.0701], ["O", 0.6302, 0.5238, 0.7363], ["P", 0.9774, 0.1902, 0.4551], ["O", 0.8721, 0.5197, 0.978], ["O", 0.0882, 0.6139, 0.1991], ["Zr", 0.6674, 0.3474, 0.7544], ["O", 0.8409, 0.7142, 0.7816], ["O", 0.5252, 0.5566, 0.2635], ["O", 0.8143, 0.113, 0.1987], ["O", 0.67, 0.7173, 0.6488], ["P", 0.376, 0.5826, 0.0337], ["O", 0.9919, 0.2306, 0.6963], ["O", 0.369, 0.6621, 0.3483], ["O", 0.3759, 0.4406, 0.6204], ["O", 0.3476, 0.2208, 0.3735], ["Zr", 0.1596, 0.1807, 0.6778], ["O", 0.9526, 0.823, 0.9859], ["O", 0.1141, 0.3377, 0.0255], ["O", 0.3339, 0.9724, 0.8774], ["P", 0.9575, 0.352, 0.7205], ["O", 0.549, 0.7083, 0.817], ["O", 0.9513, 0.318, 0.4463], ["P", 0.4532, 0.6638, 0.253], ["O", 0.6918, 0.6048, 0.9696], ["O", 0.7125, 0.1832, 0.8108], ["Zr", 0.1354, 0.4516, 0.1473], ["O", 0.5004, 0.3171, 0.7564], ["O", 0.9496, 0.5798, 0.3608], ["O", 0.5988, 0.3213, 0.3597], ["O", 0.1574, 0.2322, 0.8487], ["O", 0.5149, 0.8662, 0.9663], ["O", 0.3989, 0.6802, 0.1275], ["P", 0.067, 0.2668, 0.9301], ["O", 0.3579, 0.4341, 0.3949], ["O", 0.9852, 0.9964, 0.177], ["O", 0.6759, 0.1057, 0.3945], ["O", 0.468, 0.2539, 0.5595], ["O", 0.5987, 0.2461, 0.1289], ["Zr", 0.6387, 0.1009, 0.2079], ["Zr", 0.9021, 0.4832, 0.4988], ["Zr", 0.5011, 0.1392, 0.4331], ["O", 0.1312, 0.9641, 0.9305], ["O", 0.882, 0.6574, 0.1573], ["P", 0.6303, 0.9135, 0.9764], ["O", 0.4954, 0.0753, 0.2799], ["O", 0.9852, 0.1464, 0.3248], ["P", 0.413, 0.3174, 0.6541], ["O", 0.8898, 0.1196, 0.5153], ["P", 0.7474, 0.0586, 0.8051], ["O", 0.7227, 0.8251, 0.9895], ["P", 0.4666, 0.9342, 0.5599], ["O", 0.638, 0.9927, 0.0752], ["O", 0.3594, 0.6551, 0.9213], ["P", 0.574, 0.789, 0.3957], ["O", 0.1761, 0.0181, 0.7261], ["O", 0.684, 0.2869, 0.5716], ["O", 0.8458, 0.0267, 0.8881], ["O", 0.716, 0.3932, 0.9147], ["O", 0.5785, 0.994, 0.5593], ["O", 0.384, 0.0255, 0.5128], ["Zr", 0.5624, 0.3979, 0.1749], ["O", 0.0947, 0.1686, 0.5106], ["O", 0.9717, 0.4543, 0.1942], ["O", 0.4747, 0.6417, 0.6339], ["Zr", 0.7658, 0.9941, 0.5014], ["Zr", 0.8416, 0.6998, 0.9702], ["P", 0.9669, 0.5815, 0.2259], ["O", 0.2311, 0.8188, 0.8063], ["O", 0.0188, 0.438, 0.6411], ["O", 0.4744, 0.5006, 0.0393], ["O", 0.4003, 0.3525, 0.2062], ["O", 0.7568, 0.4391, 0.4292]]}, "run_times": ["r²SCAN and HSE06 on the channel in our DFT code, 2 runs (3 to 12 atoms): 22 to 28 s each on 16 vCPUs (AMD EPYC, Intel Xeon).", "melt, quench and vibrations of the glass with PET-MAD, 6 runs (99 atoms): 1,820 to 2,513 s each on 4 vCPUs (AMD EPYC).", "r²SCAN relaxation of the glass in our DFT code, 6 runs (99 atoms): 142 to 941 s each on 16 vCPUs (AMD EPYC, Intel Xeon).", "levels of the glass in our DFT code, once with HSE06 and twice with dielectric-dependent PBE0, 6 runs (99 atoms): 174 to 318 s each on 16 vCPUs (AMD EPYC).", "melt and quench of the film with PET-MAD, 16 runs (134 atoms): 1,453 to 2,413 s each on 4 vCPUs (AMD EPYC, Intel Xeon).", "relaxation of the sheet on the film with PET-MAD and D3, 16 runs (170 atoms): 520 to 1,025 s each on 4 vCPUs (AMD EPYC).", "r²SCAN+rVV10 relaxation of the stack in our DFT code, 16 runs (170 atoms): 60 to 242 s each on 16 vCPUs (AMD EPYC, Intel Xeon)."]}